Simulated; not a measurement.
{"formula": "HgSe", "space_group": "P3_221", "property": "electric field gradients and quadrupole couplings", "method": {"name": "r²SCAN+rVV10", "program": "dft", "known_error": "These runs use's own PAW data, which differ from the ground state's."}, "notes": ["The gradients are for atoms at rest. Vzz is the tensor's principal value of largest size. A coupling is the size of eQVzz/h, for the isotope's tabulated quadrupole moment Q (Stone, IAEA, INDC(NDS)-0833, 2021).", "Spin–orbit coupling is left out, which can move the gradients at and beside Hg. In our tests it moved some heavy elements' by next to nothing, and Bi's in Bi₂Se₃ by over half.", "We haven't compared a gradient at Hg with measurement, so the known error doesn't cover it.", "The remaining notes are on the crystal's structure and ground state.", "Without spin–orbit coupling, a narrow gap in r²SCAN+rVV10 of a compound of Sb, Te, Hg or Tl can be too wide as well as too narrow."], "values": {"sites": {"Hg": {"Vzz_1e21_V_per_m2": -51.1, "asymmetry": 0.1, "Vzz_axis": "towards a neighbouring Se", "isotope": "201Hg", "quadrupole_coupling_size_MHz": 478, "highest_NQR_line_MHz": 240}, "Se": {"Vzz_1e21_V_per_m2": -25.3, "asymmetry": 0.49}}}, "structure": {"cell": {"a": 4.298, "c": 9.795}, "sites": [["Hg", "3a", 0.304, 0, "2/3"], ["Se", "3b", 0.4857, 0, "1/6"]], "relaxed_in": "r²SCAN+rVV10", "starting_structure": "a calculated one from the Materials Project"}, "ground_state": {"method": "r²SCAN+rVV10", "program": "dft", "energy_above_hull_meV_per_atom": 0, "magnetic_order": "none"}, "notes_on_the_results": {"notes": ["Among the atoms of Hg, Vzz lies along 3 different directions."]}, "run_times": {"this_property": ["r²SCAN+rVV10 single point with electric field gradients (6 atoms, 243 k-points): 20 s on 4 vCPUs (Intel Xeon)."]}}